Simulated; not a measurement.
{"material": "amorphous Ti₀.₈La₀.₂O₁.₉ on 4H-SiC", "family": "amorphous insulators on GaN and silicon carbide", "design": {"channel": "4H-SiC", "host": "Ti", "guest": "La", "share": 0.2, "nitrogen": 0}, "what": "one periodic stack of amorphous Ti₀.₈La₀.₂O₁.₉ and 4H-SiC(0001), with two interfaces", "formula": "La6Ti24C120H24O69Si120", "method": "Quenched from the melt with the learned potential PET-MAD, and partly relaxed in r²SCAN with the channel's inner planes held. The barriers use this stack's line-up, HSE06 edges for the channel, and dielectric-dependent PBE0 edges for the vibrating glass. The channel is two mirrored halves, whose backs are capped with hydrogen and face each other across a gap.", "check_against_measurements": {"summary": "Barriers for holes were compared with 18 photoemission values from three groups, mostly of simple oxides on GaN. A change of insulator within one group's values was 0.63 eV off, against 1.03 eV for predicting no change, but among the metal oxides alone it was hardly better than predicting no change. Barriers for electrons failed the same check (1.6 eV off, no better than no change), and oxynitrides, the interface's own dipole and the other properties are unchecked.", "properties": {"barrier for holes": {"bar": "missed, with an error in a change of 0.63 eV, where 0.5 was allowed and predicting no change gives 1.03", "least_change_taken_as_resolved": "0.65 eV"}}, "failed": {"barrier for electrons": "an error in a change of 1.63 eV, against a bar of 0.50 and 1.60 for predicting no change"}}, "known_limit": "Against 12 measured cases on GaN and SiC, ten of this method's conduction edges were within about 0.8 eV, as often high as low. MgO's was about 3 eV too low, and that of an oxide of Al and Ti 1.5 eV too high. So a change in the barrier for electrons between insulators was no better than predicting none.", "caveats": ["By our own rule, a cell is partly crystallised if its cations' strongest Bragg peak is over half a perfect crystal's. Glassy ones have 0.15 to 0.4 of it, and some lie between.", "The hybrid's gaps of these glasses can miss those of real films by about 2 eV either way. Silica's is 9.9 eV against a measured 8.9 (Afanas'ev and Stesmans, 2000), and MgO's barriers on GaN are 2.3 eV for holes and 0.1 for electrons, against a measured 1.2 and 2.8 (Supardan and colleagues, 2019)."], "quench_ps": 13.8, "partly_crystallised": false, "strongest_bragg_peak_of_the_cations": 0.309, "barriers_ev": {"electrons": -0.426, "holes": 2.122}, "r2scan_gap_at_one_k_point_ev": 1.741, "largest_force_left_ev_angstrom": 0.089, "structure_from_learned_potential": {"lattice_angstrom": [[9.228, 5.328, 0.0], [-9.228, 5.328, 0.0], [0.0, 0.0, 42.956]], "sites_fractional": [["Si", 0.9985, 0.498, 0.6362], ["Si", 0.1622, 0.8307, 0.6379], ["Si", 0.0018, 0.0078, 0.6412], ["Si", 0.1683, 0.3387, 0.6376], ["Si", 0.3313, 0.6679, 0.6362], ["Si", 0.3327, 0.1666, 0.6366], ["Si", 0.4978, 0.4943, 0.638], ["Si", 0.658, 0.8307, 0.639], ["Si", 0.4968, 0.9984, 0.6371], ["Si", 0.6615, 0.3289, 0.6388], ["Si", 0.8336, 0.6655, 0.6371], ["Si", 0.8279, 0.1661, 0.6386], ["C", 0.1637, 0.6661, 0.6222], ["C", 0.3291, 0.9967, 0.6234], ["C", 0.1655, 0.1692, 0.6238], ["C", 0.3352, 0.5023, 0.6228], ["C", 0.4971, 0.8334, 0.6222], ["C", 0.4996, 0.3318, 0.6222], ["C", 0.6651, 0.6657, 0.6243], ["C", 0.8306, 0.9987, 0.6255], ["C", 0.6632, 0.1654, 0.623], ["C", 0.8302, 0.4967, 0.6234], ["C", 0.9987, 0.8377, 0.6244], ["C", 0.9974, 0.331, 0.6233], ["Si", 0.1662, 0.6668, 0.5788], ["Si", 0.3325, 0.9991, 0.5794], ["Si", 0.166, 0.1669, 0.5797], ["Si", 0.3339, 0.5003, 0.5792], ["Si", 0.4998, 0.8335, 0.5789], ["Si", 0.5003, 0.3333, 0.579], ["Si", 0.6662, 0.6666, 0.5799], ["Si", 0.833, 0.9996, 0.5804], ["Si", 0.6661, 0.1666, 0.5794], ["Si", 0.8323, 0.4989, 0.5793], ["Si", 0.9999, 0.8349, 0.5799], ["Si", 0.9993, 0.3326, 0.5794], ["C", 0.1667, 0.5, 0.5648], ["C", 0.3333, 0.8333, 0.5648], ["C", 0.1667, 1.0, 0.5648], ["C", 0.3333, 0.3333, 0.5648], ["C", 0.5, 0.6667, 0.5648], ["C", 0.5, 0.1667, 0.5648], ["C", 0.6667, 0.5, 0.5648], ["C", 0.8333, 0.8333, 0.5648], ["C", 0.6667, 1.0, 0.5648], ["C", 0.8333, 0.3333, 0.5648], ["C", 0.0, 0.6667, 0.5648], ["C", 0.0, 0.1667, 0.5648], ["Si", 0.1667, 0.5, 0.5207], ["Si", 0.3333, 0.8333, 0.5207], ["Si", 0.1667, 1.0, 0.5207], ["Si", 0.3333, 0.3333, 0.5207], ["Si", 0.5, 0.6667, 0.5207], ["Si", 0.5, 0.1667, 0.5207], ["Si", 0.6667, 0.5, 0.5207], ["Si", 0.8333, 0.8333, 0.5207], ["Si", 0.6667, 1.0, 0.5207], ["Si", 0.8333, 0.3333, 0.5207], ["Si", 0.0, 0.6667, 0.5207], ["Si", 0.0, 0.1667, 0.5207], ["C", 0.1667, 0.6667, 0.506], ["C", 0.3333, 0.0, 0.506], ["C", 0.1667, 0.1667, 0.506], ["C", 0.3333, 0.5, 0.506], ["C", 0.5, 0.8333, 0.506], ["C", 0.5, 0.3333, 0.506], ["C", 0.6667, 0.6667, 0.506], ["C", 0.8333, 0.0, 0.506], ["C", 0.6667, 0.1667, 0.506], ["C", 0.8333, 0.5, 0.506], ["C", 0.0, 0.8333, 0.506], ["C", 0.0, 0.3333, 0.506], ["Si", 0.1667, 0.6667, 0.4621], ["Si", 0.3333, 0.0, 0.4621], ["Si", 0.1667, 0.1667, 0.4621], ["Si", 0.3333, 0.5, 0.4621], ["Si", 0.5, 0.8333, 0.4621], ["Si", 0.5, 0.3333, 0.4621], ["Si", 0.6667, 0.6667, 0.4621], ["Si", 0.8333, 0.0, 0.4621], ["Si", 0.6667, 0.1667, 0.4621], ["Si", 0.8333, 0.5, 0.4621], ["Si", 0.0, 0.8333, 0.4621], ["Si", 0.0, 0.3333, 0.4621], ["C", 1.0, 0.5, 0.4476], ["C", 0.1667, 0.8333, 0.4476], ["C", 0.0, 0.0, 0.4476], ["C", 0.1667, 0.3333, 0.4476], ["C", 0.3333, 0.6667, 0.4476], ["C", 0.3333, 0.1667, 0.4476], ["C", 0.5, 0.5, 0.4476], ["C", 0.6667, 0.8333, 0.4476], ["C", 0.5, 1.0, 0.4476], ["C", 0.6667, 0.3333, 0.4476], ["C", 0.8333, 0.6667, 0.4476], ["C", 0.8333, 0.1667, 0.4476], ["Si", 1.0, 0.5, 0.4035], ["Si", 0.1667, 0.8333, 0.4035], ["Si", 0.0, 0.0, 0.4035], ["Si", 0.1667, 0.3333, 0.4035], ["Si", 0.3333, 0.6667, 0.4035], ["Si", 0.3333, 0.1667, 0.4035], ["Si", 0.5, 0.5, 0.4035], ["Si", 0.6667, 0.8333, 0.4035], ["Si", 0.5, 1.0, 0.4035], ["Si", 0.6667, 0.3333, 0.4035], ["Si", 0.8333, 0.6667, 0.4035], ["Si", 0.8333, 0.1667, 0.4035], ["C", 0.1667, 0.6667, 0.3888], ["C", 0.3333, 0.0, 0.3888], ["C", 0.1667, 0.1667, 0.3888], ["C", 0.3333, 0.5, 0.3888], ["C", 0.5, 0.8333, 0.3888], ["C", 0.5, 0.3333, 0.3888], ["C", 0.6667, 0.6667, 0.3888], ["C", 0.8333, 0.0, 0.3888], ["C", 0.6667, 0.1667, 0.3888], ["C", 0.8333, 0.5, 0.3888], ["C", 0.0, 0.8333, 0.3888], ["C", 0.0, 0.3333, 0.3888], ["H", 0.1667, 0.6667, 0.3639], ["H", 0.3333, 0.0, 0.3639], ["H", 0.1667, 0.1667, 0.3639], ["H", 0.3333, 0.5, 0.3639], ["H", 0.5, 0.8333, 0.3639], ["H", 0.5, 0.3333, 0.3639], ["H", 0.6667, 0.6667, 0.3639], ["H", 0.8333, 0.0, 0.3639], ["H", 0.6667, 0.1667, 0.3639], ["H", 0.8333, 0.5, 0.3639], ["H", 0.0, 0.8333, 0.3639], ["H", 0.0, 0.3333, 0.3639], ["Si", 0.0065, 0.5135, 0.9993], ["Si", 0.168, 0.8406, 0.0015], ["Si", 0.9993, 0.0049, 0.9989], ["Si", 0.1731, 0.3383, 0.0007], ["Si", 0.3331, 0.6761, 0.9994], ["Si", 0.3342, 0.1721, 0.9996], ["Si", 0.503, 0.506, 0.0008], ["Si", 0.664, 0.8369, 0.0], ["Si", 0.5018, 0.0044, 0.9999], ["Si", 0.6685, 0.3396, 0.001], ["Si", 0.8327, 0.6709, 0.9999], ["Si", 0.8317, 0.1739, 0.998], ["C", 0.1692, 0.6742, 0.0156], ["C", 0.3361, 0.0068, 0.0143], ["C", 0.1671, 0.1692, 0.0147], ["C", 0.3365, 0.5084, 0.0141], ["C", 0.4999, 0.8377, 0.015], ["C", 0.5004, 0.3381, 0.0151], ["C", 0.6675, 0.6719, 0.0147], ["C", 0.8321, 0.0055, 0.0134], ["C", 0.667, 0.1717, 0.0146], ["C", 0.8365, 0.506, 0.0145], ["C", 0.9989, 0.8378, 0.0143], ["C", 0.0031, 0.3403, 0.0127], ["Si", 0.1671, 0.6676, 0.059], ["Si", 0.3341, 0.0015, 0.0585], ["Si", 0.1666, 0.1667, 0.0585], ["Si", 0.334, 0.5018, 0.0585], ["Si", 0.4999, 0.8339, 0.0587], ["Si", 0.4998, 0.3339, 0.0588], ["Si", 0.6668, 0.6676, 0.0587], ["Si", 0.833, 0.0012, 0.0579], ["Si", 0.6668, 0.1672, 0.0585], ["Si", 0.8343, 0.5012, 0.0585], ["Si", 0.9995, 0.834, 0.0584], ["Si", 0.0002, 0.3343, 0.0578], ["C", 0.1667, 0.5, 0.0731], ["C", 0.3333, 0.8333, 0.0731], ["C", 0.1667, 1.0, 0.0731], ["C", 0.3333, 0.3333, 0.0731], ["C", 0.5, 0.6667, 0.0731], ["C", 0.5, 0.1667, 0.0731], ["C", 0.6667, 0.5, 0.0731], ["C", 0.8333, 0.8333, 0.0731], ["C", 0.6667, 1.0, 0.0731], ["C", 0.8333, 0.3333, 0.0731], ["C", 0.0, 0.6667, 0.0731], ["C", 0.0, 0.1667, 0.0731], ["Si", 0.1667, 0.5, 0.1172], ["Si", 0.3333, 0.8333, 0.1172], ["Si", 0.1667, 1.0, 0.1172], ["Si", 0.3333, 0.3333, 0.1172], ["Si", 0.5, 0.6667, 0.1172], ["Si", 0.5, 0.1667, 0.1172], ["Si", 0.6667, 0.5, 0.1172], ["Si", 0.8333, 0.8333, 0.1172], ["Si", 0.6667, 1.0, 0.1172], ["Si", 0.8333, 0.3333, 0.1172], ["Si", 0.0, 0.6667, 0.1172], ["Si", 0.0, 0.1667, 0.1172], ["C", 0.1667, 0.6667, 0.1319], ["C", 0.3333, 0.0, 0.1319], ["C", 0.1667, 0.1667, 0.1319], ["C", 0.3333, 0.5, 0.1319], ["C", 0.5, 0.8333, 0.1319], ["C", 0.5, 0.3333, 0.1319], ["C", 0.6667, 0.6667, 0.1319], ["C", 0.8333, 0.0, 0.1319], ["C", 0.6667, 0.1667, 0.1319], ["C", 0.8333, 0.5, 0.1319], ["C", 0.0, 0.8333, 0.1319], ["C", 0.0, 0.3333, 0.1319], ["Si", 0.1667, 0.6667, 0.1759], ["Si", 0.3333, 0.0, 0.1759], ["Si", 0.1667, 0.1667, 0.1759], ["Si", 0.3333, 0.5, 0.1759], ["Si", 0.5, 0.8333, 0.1759], ["Si", 0.5, 0.3333, 0.1759], ["Si", 0.6667, 0.6667, 0.1759], ["Si", 0.8333, 0.0, 0.1759], ["Si", 0.6667, 0.1667, 0.1759], ["Si", 0.8333, 0.5, 0.1759], ["Si", 0.0, 0.8333, 0.1759], ["Si", 0.0, 0.3333, 0.1759], ["C", 1.0, 0.5, 0.1904], ["C", 0.1667, 0.8333, 0.1904], ["C", 0.0, 0.0, 0.1904], ["C", 0.1667, 0.3333, 0.1904], ["C", 0.3333, 0.6667, 0.1904], ["C", 0.3333, 0.1667, 0.1904], ["C", 0.5, 0.5, 0.1904], ["C", 0.6667, 0.8333, 0.1904], ["C", 0.5, 1.0, 0.1904], ["C", 0.6667, 0.3333, 0.1904], ["C", 0.8333, 0.6667, 0.1904], ["C", 0.8333, 0.1667, 0.1904], ["Si", 1.0, 0.5, 0.2345], ["Si", 0.1667, 0.8333, 0.2345], ["Si", 0.0, 0.0, 0.2345], ["Si", 0.1667, 0.3333, 0.2345], ["Si", 0.3333, 0.6667, 0.2345], ["Si", 0.3333, 0.1667, 0.2345], ["Si", 0.5, 0.5, 0.2345], ["Si", 0.6667, 0.8333, 0.2345], ["Si", 0.5, 1.0, 0.2345], ["Si", 0.6667, 0.3333, 0.2345], ["Si", 0.8333, 0.6667, 0.2345], ["Si", 0.8333, 0.1667, 0.2345], ["C", 0.1667, 0.6667, 0.2491], ["C", 0.3333, 0.0, 0.2491], ["C", 0.1667, 0.1667, 0.2491], ["C", 0.3333, 0.5, 0.2491], ["C", 0.5, 0.8333, 0.2491], ["C", 0.5, 0.3333, 0.2491], ["C", 0.6667, 0.6667, 0.2491], ["C", 0.8333, 0.0, 0.2491], ["C", 0.6667, 0.1667, 0.2491], ["C", 0.8333, 0.5, 0.2491], ["C", 0.0, 0.8333, 0.2491], ["C", 0.0, 0.3333, 0.2491], ["H", 0.1667, 0.6667, 0.274], ["H", 0.3333, 0.0, 0.274], ["H", 0.1667, 0.1667, 0.274], ["H", 0.3333, 0.5, 0.274], ["H", 0.5, 0.8333, 0.274], ["H", 0.5, 0.3333, 0.274], ["H", 0.6667, 0.6667, 0.274], ["H", 0.8333, 0.0, 0.274], ["H", 0.6667, 0.1667, 0.274], ["H", 0.8333, 0.5, 0.274], ["H", 0.0, 0.8333, 0.274], ["H", 0.0, 0.3333, 0.274], ["Ti", 0.8977, 0.6161, 0.8838], ["Ti", 0.688, 0.1619, 0.7076], ["O", 0.0171, 0.0357, 0.6796], ["O", 0.804, 0.4463, 0.9105], ["O", 0.1976, 0.3429, 0.9628], ["O", 0.1233, 0.7758, 0.7743], ["O", 0.101, 0.5855, 0.7274], ["Ti", 0.8421, 0.9738, 0.7779], ["O", 0.8128, 0.6621, 0.9619], ["O", 0.9592, 0.9115, 0.7985], ["O", 0.0222, 0.0332, 0.8576], ["O", 0.509, 0.0, 0.9618], ["O", 0.534, 0.1899, 0.7276], ["O", 0.33, 0.8629, 0.7305], ["O", 0.6992, 0.9777, 0.7999], ["O", 0.6469, 0.3125, 0.6772], ["O", 0.4725, 0.6883, 0.9052], ["O", 0.8244, 0.2816, 0.7363], ["Ti", 0.5332, 0.829, 0.8175], ["La", 0.6186, 0.1804, 0.9225], ["O", 0.1794, 0.8514, 0.8531], ["Ti", 0.2528, 0.6955, 0.7604], ["Ti", 0.1704, 0.7233, 0.9341], ["O", 0.5167, 0.3559, 0.9152], ["O", 0.1316, 0.3514, 0.7313], ["Ti", 0.0901, 0.1202, 0.7192], ["O", 0.3301, 0.6968, 0.9612], ["Ti", 0.721, 0.6258, 0.8268], ["O", 0.19, 0.5135, 0.7822], ["O", 0.8855, 0.7341, 0.8505], ["O", 0.0968, 0.3676, 0.8548], ["O", 0.3385, 0.3487, 0.8165], ["O", 0.178, 0.3655, 0.675], ["Ti", 0.2293, 0.4284, 0.8174], ["Ti", 0.5054, 0.8382, 0.9336], ["O", 0.5584, 0.4467, 0.7328], ["O", 0.931, 0.1416, 0.9007], ["O", 0.4823, 0.9026, 0.8497], ["O", 0.3369, 0.1858, 0.9612], ["Ti", 0.9988, 0.3227, 0.763], ["La", 0.6704, 0.6711, 0.7109], ["O", 0.6152, 0.7129, 0.8223], ["O", 0.3242, 0.6734, 0.6743], ["Ti", 0.3142, 0.5572, 0.8854], ["O", 0.9461, 0.1208, 0.7496], ["Ti", 0.3661, 0.3448, 0.9376], ["O", 0.1705, 0.8421, 0.9636], ["O", 0.8266, 0.1884, 0.9602], ["O", 0.7458, 0.6462, 0.9025], ["Ti", 0.4712, 0.3001, 0.7032], ["Ti", 0.9335, 0.3746, 0.8305], ["Ti", 0.2018, 0.5097, 0.7043], ["O", 0.6456, 0.9754, 0.9116], ["Ti", 0.4402, 0.2502, 0.8295], ["O", 0.8161, 0.2009, 0.8481], ["La", 0.7011, 0.389, 0.7646], ["O", 0.8011, 0.6238, 0.7896], ["O", 0.2722, 0.3826, 0.9042], ["O", 0.6468, 0.8268, 0.9615], ["O", 0.8855, 0.645, 0.7321], ["O", 0.6266, 0.8145, 0.6764], ["Ti", 0.0804, 0.934, 0.8336], ["O", 0.0385, 0.7402, 0.9091], ["Ti", 0.458, 0.8449, 0.7055], ["O", 0.6099, 0.4343, 0.8364], ["O", 0.3998, 0.8004, 0.7875], ["O", 0.3419, 0.1704, 0.6738], ["La", 0.0303, 0.3544, 0.9302], ["O", 0.0079, 0.5066, 0.6747], ["O", 0.2826, 0.2072, 0.7279], ["O", 0.0307, 0.5426, 0.9612], ["O", 0.7769, 0.8207, 0.7541], ["O", 0.9923, 0.0027, 0.9612], ["O", 0.8125, 0.1704, 0.6763], ["O", 0.6694, 0.349, 0.9631], ["O", 0.0659, 0.955, 0.7393], ["O", 0.1752, 0.5814, 0.9042], ["O", 0.902, 0.4031, 0.7899], ["Ti", 0.3557, 0.9394, 0.8698], ["Ti", 0.9641, 0.168, 0.8611], ["O", 0.5076, 0.4995, 0.9617], ["O", 0.2437, 0.0713, 0.8153], ["O", 0.1407, 0.8088, 0.6763], ["Ti", 0.9553, 0.7773, 0.765], ["La", 0.3152, 0.0411, 0.7615], ["La", 0.8389, 0.8945, 0.923], ["O", 0.0274, 0.2603, 0.8027], ["O", 0.3381, 0.5924, 0.842], ["O", 0.4347, 0.1368, 0.8654], ["O", 0.4998, 0.4747, 0.6758], ["Ti", 0.6912, 0.5091, 0.9335], ["O", 0.9346, 0.5135, 0.8532], ["O", 0.3487, 0.8741, 0.9111], ["O", 0.3697, 0.6478, 0.7287], ["Ti", 0.005, 0.654, 0.698], ["O", 0.4966, 0.9913, 0.6753], ["O", 0.8453, 0.6563, 0.6751], ["O", 0.5099, 0.2102, 0.7958], ["O", 0.6229, 0.9797, 0.7249]]}, "structure_after_r2scan": {"lattice_angstrom": [[9.228, 5.328, 0.0], [-9.228, 5.328, 0.0], [0.0, 0.0, 42.956]], "sites_fractional": [["Si", 0.9961, 0.4945, 0.6354], ["Si", 0.1632, 0.8277, 0.638], ["Si", 0.0028, 0.0043, 0.6411], ["Si", 0.1689, 0.3364, 0.6375], ["Si", 0.3306, 0.6643, 0.6363], ["Si", 0.3326, 0.1638, 0.6368], ["Si", 0.4981, 0.4909, 0.6381], ["Si", 0.6585, 0.8265, 0.639], ["Si", 0.4984, 0.9954, 0.6376], ["Si", 0.6621, 0.3265, 0.6382], ["Si", 0.8349, 0.6638, 0.6376], ["Si", 0.8295, 0.1631, 0.6382], ["C", 0.1634, 0.6628, 0.6223], ["C", 0.3306, 0.9946, 0.6239], ["C", 0.166, 0.1668, 0.6239], ["C", 0.3359, 0.5, 0.6229], ["C", 0.4973, 0.8305, 0.6225], ["C", 0.4991, 0.3286, 0.6222], ["C", 0.6658, 0.6627, 0.6246], ["C", 0.8311, 0.9954, 0.6256], ["C", 0.664, 0.1627, 0.6231], ["C", 0.8292, 0.4951, 0.623], ["C", 0.9999, 0.8352, 0.6246], ["C", 0.998, 0.3288, 0.6232], ["Si", 0.1662, 0.6663, 0.5789], ["Si", 0.3328, 0.9987, 0.5796], ["Si", 0.1661, 0.1665, 0.5797], ["Si", 0.3342, 0.5, 0.5792], ["Si", 0.4998, 0.833, 0.5791], ["Si", 0.5001, 0.3327, 0.579], ["Si", 0.6665, 0.6659, 0.5799], ["Si", 0.8331, 0.9988, 0.5804], ["Si", 0.666, 0.166, 0.5794], ["Si", 0.8318, 0.4987, 0.5792], ["Si", 0.0001, 0.8344, 0.58], ["Si", 0.9995, 0.3322, 0.5793], ["C", 0.1667, 0.5, 0.5648], ["C", 0.3333, 0.8333, 0.5648], ["C", 0.1667, 1.0, 0.5648], ["C", 0.3333, 0.3333, 0.5648], ["C", 0.5, 0.6667, 0.5648], ["C", 0.5, 0.1667, 0.5648], ["C", 0.6667, 0.5, 0.5648], ["C", 0.8333, 0.8333, 0.5648], ["C", 0.6667, 1.0, 0.5648], ["C", 0.8333, 0.3333, 0.5648], ["C", 0.0, 0.6667, 0.5648], ["C", 0.0, 0.1667, 0.5648], ["Si", 0.1667, 0.5, 0.5207], ["Si", 0.3333, 0.8333, 0.5207], ["Si", 0.1667, 1.0, 0.5207], ["Si", 0.3333, 0.3333, 0.5207], ["Si", 0.5, 0.6667, 0.5207], ["Si", 0.5, 0.1667, 0.5207], ["Si", 0.6667, 0.5, 0.5207], ["Si", 0.8333, 0.8333, 0.5207], ["Si", 0.6667, 1.0, 0.5207], ["Si", 0.8333, 0.3333, 0.5207], ["Si", 0.0, 0.6667, 0.5207], ["Si", 0.0, 0.1667, 0.5207], ["C", 0.1667, 0.6667, 0.506], ["C", 0.3333, 0.0, 0.506], ["C", 0.1667, 0.1667, 0.506], ["C", 0.3333, 0.5, 0.506], ["C", 0.5, 0.8333, 0.506], ["C", 0.5, 0.3333, 0.506], ["C", 0.6667, 0.6667, 0.506], ["C", 0.8333, 0.0, 0.506], ["C", 0.6667, 0.1667, 0.506], ["C", 0.8333, 0.5, 0.506], ["C", 0.0, 0.8333, 0.506], ["C", 0.0, 0.3333, 0.506], ["Si", 0.1667, 0.6667, 0.4621], ["Si", 0.3333, 0.0, 0.4621], ["Si", 0.1667, 0.1667, 0.4621], ["Si", 0.3333, 0.5, 0.4621], ["Si", 0.5, 0.8333, 0.4621], ["Si", 0.5, 0.3333, 0.4621], ["Si", 0.6667, 0.6667, 0.4621], ["Si", 0.8333, 0.0, 0.4621], ["Si", 0.6667, 0.1667, 0.4621], ["Si", 0.8333, 0.5, 0.4621], ["Si", 0.0, 0.8333, 0.4621], ["Si", 0.0, 0.3333, 0.4621], ["C", 1.0, 0.5, 0.4476], ["C", 0.1667, 0.8333, 0.4476], ["C", 0.0, 0.0, 0.4476], ["C", 0.1667, 0.3333, 0.4476], ["C", 0.3333, 0.6667, 0.4476], ["C", 0.3333, 0.1667, 0.4476], ["C", 0.5, 0.5, 0.4476], ["C", 0.6667, 0.8333, 0.4476], ["C", 0.5, 1.0, 0.4476], ["C", 0.6667, 0.3333, 0.4476], ["C", 0.8333, 0.6667, 0.4476], ["C", 0.8333, 0.1667, 0.4476], ["Si", 1.0, 0.5, 0.4035], ["Si", 0.1667, 0.8333, 0.4035], ["Si", 0.0, 0.0, 0.4035], ["Si", 0.1667, 0.3333, 0.4035], ["Si", 0.3333, 0.6667, 0.4035], ["Si", 0.3333, 0.1667, 0.4035], ["Si", 0.5, 0.5, 0.4035], ["Si", 0.6667, 0.8333, 0.4035], ["Si", 0.5, 1.0, 0.4035], ["Si", 0.6667, 0.3333, 0.4035], ["Si", 0.8333, 0.6667, 0.4035], ["Si", 0.8333, 0.1667, 0.4035], ["C", 0.1667, 0.6667, 0.3888], ["C", 0.3333, 0.0, 0.3888], ["C", 0.1667, 0.1667, 0.3888], ["C", 0.3333, 0.5, 0.3888], ["C", 0.5, 0.8333, 0.3888], ["C", 0.5, 0.3333, 0.3888], ["C", 0.6667, 0.6667, 0.3888], ["C", 0.8333, 0.0, 0.3888], ["C", 0.6667, 0.1667, 0.3888], ["C", 0.8333, 0.5, 0.3888], ["C", 0.0, 0.8333, 0.3888], ["C", 0.0, 0.3333, 0.3888], ["H", 0.1667, 0.6667, 0.3639], ["H", 0.3333, 0.0, 0.3639], ["H", 0.1667, 0.1667, 0.3639], ["H", 0.3333, 0.5, 0.3639], ["H", 0.5, 0.8333, 0.3639], ["H", 0.5, 0.3333, 0.3639], ["H", 0.6667, 0.6667, 0.3639], ["H", 0.8333, 0.0, 0.3639], ["H", 0.6667, 0.1667, 0.3639], ["H", 0.8333, 0.5, 0.3639], ["H", 0.0, 0.8333, 0.3639], ["H", 0.0, 0.3333, 0.3639], ["Si", 0.0071, 0.5091, 0.9995], ["Si", 0.1678, 0.837, 0.0013], ["Si", 0.9993, 0.0013, 0.9994], ["Si", 0.172, 0.3354, 0.0005], ["Si", 0.334, 0.6731, 0.9998], ["Si", 0.334, 0.169, 0.0001], ["Si", 0.5026, 0.5027, 0.0011], ["Si", 0.6651, 0.8341, 0.0003], ["Si", 0.5019, 0.0008, 0.0003], ["Si", 0.6676, 0.3356, 0.0014], ["Si", 0.8322, 0.6673, 0.9999], ["Si", 0.832, 0.1709, 0.9984], ["C", 0.1693, 0.6713, 0.0156], ["C", 0.3357, 0.0035, 0.0143], ["C", 0.167, 0.167, 0.0147], ["C", 0.3361, 0.5052, 0.0141], ["C", 0.5008, 0.835, 0.0151], ["C", 0.5002, 0.3354, 0.0153], ["C", 0.6676, 0.669, 0.0148], ["C", 0.8325, 0.0029, 0.0136], ["C", 0.6668, 0.1686, 0.0148], ["C", 0.8367, 0.5029, 0.0142], ["C", 0.9991, 0.8344, 0.0143], ["C", 0.0032, 0.3373, 0.013], ["Si", 0.167, 0.6672, 0.0589], ["Si", 0.3339, 0.0009, 0.0585], ["Si", 0.1665, 0.1663, 0.0585], ["Si", 0.3339, 0.5013, 0.0584], ["Si", 0.5, 0.8335, 0.0587], ["Si", 0.4997, 0.3333, 0.0589], ["Si", 0.6668, 0.667, 0.0587], ["Si", 0.8329, 0.0007, 0.058], ["Si", 0.6667, 0.1666, 0.0585], ["Si", 0.8344, 0.5007, 0.0584], ["Si", 0.9994, 0.8331, 0.0584], ["Si", 0.0004, 0.3339, 0.0579], ["C", 0.1667, 0.5, 0.0731], ["C", 0.3333, 0.8333, 0.0731], ["C", 0.1667, 1.0, 0.0731], ["C", 0.3333, 0.3333, 0.0731], ["C", 0.5, 0.6667, 0.0731], ["C", 0.5, 0.1667, 0.0731], ["C", 0.6667, 0.5, 0.0731], ["C", 0.8333, 0.8333, 0.0731], ["C", 0.6667, 1.0, 0.0731], ["C", 0.8333, 0.3333, 0.0731], ["C", 0.0, 0.6667, 0.0731], ["C", 0.0, 0.1667, 0.0731], ["Si", 0.1667, 0.5, 0.1172], ["Si", 0.3333, 0.8333, 0.1172], ["Si", 0.1667, 1.0, 0.1172], ["Si", 0.3333, 0.3333, 0.1172], ["Si", 0.5, 0.6667, 0.1172], ["Si", 0.5, 0.1667, 0.1172], ["Si", 0.6667, 0.5, 0.1172], ["Si", 0.8333, 0.8333, 0.1172], ["Si", 0.6667, 1.0, 0.1172], ["Si", 0.8333, 0.3333, 0.1172], ["Si", 0.0, 0.6667, 0.1172], ["Si", 0.0, 0.1667, 0.1172], ["C", 0.1667, 0.6667, 0.1319], ["C", 0.3333, 0.0, 0.1319], ["C", 0.1667, 0.1667, 0.1319], ["C", 0.3333, 0.5, 0.1319], ["C", 0.5, 0.8333, 0.1319], ["C", 0.5, 0.3333, 0.1319], ["C", 0.6667, 0.6667, 0.1319], ["C", 0.8333, 0.0, 0.1319], ["C", 0.6667, 0.1667, 0.1319], ["C", 0.8333, 0.5, 0.1319], ["C", 0.0, 0.8333, 0.1319], ["C", 0.0, 0.3333, 0.1319], ["Si", 0.1667, 0.6667, 0.1759], ["Si", 0.3333, 0.0, 0.1759], ["Si", 0.1667, 0.1667, 0.1759], ["Si", 0.3333, 0.5, 0.1759], ["Si", 0.5, 0.8333, 0.1759], ["Si", 0.5, 0.3333, 0.1759], ["Si", 0.6667, 0.6667, 0.1759], ["Si", 0.8333, 0.0, 0.1759], ["Si", 0.6667, 0.1667, 0.1759], ["Si", 0.8333, 0.5, 0.1759], ["Si", 0.0, 0.8333, 0.1759], ["Si", 0.0, 0.3333, 0.1759], ["C", 1.0, 0.5, 0.1904], ["C", 0.1667, 0.8333, 0.1904], ["C", 0.0, 0.0, 0.1904], ["C", 0.1667, 0.3333, 0.1904], ["C", 0.3333, 0.6667, 0.1904], ["C", 0.3333, 0.1667, 0.1904], ["C", 0.5, 0.5, 0.1904], ["C", 0.6667, 0.8333, 0.1904], ["C", 0.5, 1.0, 0.1904], ["C", 0.6667, 0.3333, 0.1904], ["C", 0.8333, 0.6667, 0.1904], ["C", 0.8333, 0.1667, 0.1904], ["Si", 1.0, 0.5, 0.2345], ["Si", 0.1667, 0.8333, 0.2345], ["Si", 0.0, 0.0, 0.2345], ["Si", 0.1667, 0.3333, 0.2345], ["Si", 0.3333, 0.6667, 0.2345], ["Si", 0.3333, 0.1667, 0.2345], ["Si", 0.5, 0.5, 0.2345], ["Si", 0.6667, 0.8333, 0.2345], ["Si", 0.5, 1.0, 0.2345], ["Si", 0.6667, 0.3333, 0.2345], ["Si", 0.8333, 0.6667, 0.2345], ["Si", 0.8333, 0.1667, 0.2345], ["C", 0.1667, 0.6667, 0.2491], ["C", 0.3333, 0.0, 0.2491], ["C", 0.1667, 0.1667, 0.2491], ["C", 0.3333, 0.5, 0.2491], ["C", 0.5, 0.8333, 0.2491], ["C", 0.5, 0.3333, 0.2491], ["C", 0.6667, 0.6667, 0.2491], ["C", 0.8333, 0.0, 0.2491], ["C", 0.6667, 0.1667, 0.2491], ["C", 0.8333, 0.5, 0.2491], ["C", 0.0, 0.8333, 0.2491], ["C", 0.0, 0.3333, 0.2491], ["H", 0.1667, 0.6667, 0.274], ["H", 0.3333, 0.0, 0.274], ["H", 0.1667, 0.1667, 0.274], ["H", 0.3333, 0.5, 0.274], ["H", 0.5, 0.8333, 0.274], ["H", 0.5, 0.3333, 0.274], ["H", 0.6667, 0.6667, 0.274], ["H", 0.8333, 0.0, 0.274], ["H", 0.6667, 0.1667, 0.274], ["H", 0.8333, 0.5, 0.274], ["H", 0.0, 0.8333, 0.274], ["H", 0.0, 0.3333, 0.274], ["Ti", 0.9003, 0.5882, 0.8844], ["Ti", 0.694, 0.1455, 0.7075], ["O", 0.02, 0.0279, 0.6799], ["O", 0.8019, 0.4255, 0.9124], ["O", 0.1945, 0.3397, 0.9624], ["O", 0.1294, 0.7572, 0.776], ["O", 0.1243, 0.5767, 0.7258], ["Ti", 0.8484, 0.9511, 0.7789], ["O", 0.8126, 0.6566, 0.9616], ["O", 0.9668, 0.8916, 0.7995], ["O", 0.045, 0.0035, 0.8599], ["O", 0.5081, 0.9927, 0.9622], ["O", 0.542, 0.1758, 0.727], ["O", 0.343, 0.8426, 0.7326], ["O", 0.7016, 0.9491, 0.7996], ["O", 0.6481, 0.309, 0.6767], ["O", 0.4763, 0.6767, 0.9063], ["O", 0.8339, 0.2653, 0.7362], ["Ti", 0.5361, 0.7979, 0.8178], ["La", 0.5963, 0.1658, 0.9229], ["O", 0.1906, 0.8205, 0.8522], ["Ti", 0.2478, 0.6827, 0.7623], ["Ti", 0.1748, 0.7107, 0.9354], ["O", 0.5148, 0.3505, 0.9154], ["O", 0.1412, 0.3327, 0.7319], ["Ti", 0.0967, 0.104, 0.7194], ["O", 0.3328, 0.6924, 0.9615], ["Ti", 0.7291, 0.5994, 0.8271], ["O", 0.1938, 0.4967, 0.7815], ["O", 0.8967, 0.7029, 0.8497], ["O", 0.1112, 0.3495, 0.8546], ["O", 0.3469, 0.3266, 0.8174], ["O", 0.1817, 0.3624, 0.6749], ["Ti", 0.2411, 0.4121, 0.8162], ["Ti", 0.5115, 0.8321, 0.9335], ["O", 0.5644, 0.4304, 0.7329], ["O", 0.9589, 0.1222, 0.9024], ["O", 0.4946, 0.8775, 0.8504], ["O", 0.3376, 0.1812, 0.9615], ["Ti", 0.0076, 0.3026, 0.7626], ["La", 0.6649, 0.6558, 0.7113], ["O", 0.6236, 0.6866, 0.8231], ["O", 0.3231, 0.668, 0.6746], ["Ti", 0.3194, 0.5451, 0.8856], ["O", 0.9532, 0.0997, 0.7508], ["Ti", 0.3628, 0.3397, 0.9386], ["O", 0.1709, 0.8343, 0.9633], ["O", 0.8287, 0.1854, 0.9606], ["O", 0.7527, 0.6289, 0.9017], ["Ti", 0.4821, 0.2899, 0.7022], ["Ti", 0.94, 0.3388, 0.8316], ["Ti", 0.2324, 0.5026, 0.706], ["O", 0.6479, 0.9732, 0.9117], ["Ti", 0.4476, 0.2269, 0.8294], ["O", 0.8414, 0.1592, 0.8488], ["La", 0.7104, 0.3701, 0.7643], ["O", 0.8105, 0.6015, 0.7897], ["O", 0.2734, 0.3699, 0.9037], ["O", 0.6507, 0.8223, 0.9617], ["O", 0.8933, 0.6211, 0.7329], ["O", 0.6265, 0.8051, 0.6766], ["Ti", 0.0918, 0.9044, 0.8332], ["O", 0.0407, 0.7175, 0.9089], ["Ti", 0.4699, 0.8314, 0.7046], ["O", 0.6197, 0.4086, 0.8371], ["O", 0.4045, 0.771, 0.7883], ["O", 0.3409, 0.1651, 0.6743], ["La", 0.0188, 0.3397, 0.9288], ["O", 0.9904, 0.4968, 0.6738], ["O", 0.2872, 0.1895, 0.7292], ["O", 0.0349, 0.5347, 0.9612], ["O", 0.7866, 0.7967, 0.755], ["O", 0.9932, 0.9949, 0.9618], ["O", 0.8173, 0.1634, 0.6759], ["O", 0.6654, 0.3406, 0.9636], ["O", 0.0697, 0.9334, 0.7392], ["O", 0.1806, 0.5683, 0.9045], ["O", 0.902, 0.3683, 0.7916], ["Ti", 0.3661, 0.916, 0.8691], ["Ti", 0.9978, 0.1475, 0.863], ["O", 0.5065, 0.4943, 0.962], ["O", 0.2545, 0.0455, 0.8153], ["O", 0.1453, 0.8035, 0.6765], ["Ti", 0.9559, 0.7567, 0.7642], ["La", 0.3233, 0.0276, 0.7604], ["La", 0.8462, 0.8757, 0.9242], ["O", 0.0479, 0.2469, 0.8025], ["O", 0.3452, 0.5754, 0.8416], ["O", 0.4458, 0.1145, 0.8658], ["O", 0.4993, 0.4673, 0.6761], ["Ti", 0.6902, 0.4969, 0.9339], ["O", 0.9295, 0.4661, 0.8567], ["O", 0.353, 0.8636, 0.9112], ["O", 0.4056, 0.6336, 0.7258], ["Ti", 0.0093, 0.6446, 0.697], ["O", 0.503, 0.9848, 0.6762], ["O", 0.8497, 0.6581, 0.6759], ["O", 0.5175, 0.1914, 0.7952], ["O", 0.6349, 0.967, 0.7248]]}, "definitions": "The barrier for holes is the channel's valence edge less the insulator's, and that for electrons is the insulator's conduction edge less the channel's. By our own rule, the glass's valence edge passes over one filled level for every 20 anions, which in oxides usually puts it 0.2 to 0.7 eV under the highest, and with nitrogen can put it further. Its conduction edge passes over up to as many empty levels that are spread over fewer than ten atoms.", "run_times": ["r²SCAN and HSE06 on the channel's crystal (8 atoms): 8 s on 16 vCPUs (Intel Xeon).", "melt, quench and vibrations of the glass with PET-MAD, 6 runs (116 atoms): 938 to 2,749 s each on 4 vCPUs (AMD EPYC, Intel Xeon).", "r²SCAN relaxation of the glass in the DFT code, 6 runs (116 atoms): 180 to 1,814 s each on 16 vCPUs (AMD EPYC, Intel Xeon).", "levels of the glass in the DFT code, once with HSE06 and twice with dielectric-dependent PBE0, 6 runs (116 atoms): 400 to 1,444 s each on 16 vCPUs (AMD EPYC, Intel Xeon).", "melt and quench of the insulator on the channel with PET-MAD, 10 runs (267 atoms): 861 to 1,700 s each on 16 vCPUs (AMD EPYC, Intel Xeon).", "r²SCAN relaxation of the stack in the DFT code, 10 runs (363 atoms): 180 to 824 s each on 16 vCPUs (AMD EPYC, Intel Xeon)."]}